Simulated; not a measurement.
{"formula": "Ba2GaZrSe5", "space_group": "Cmc2_1", "property": "electric field gradients and quadrupole couplings", "method": {"name": "r²SCAN+rVV10", "program": "dft", "known_error": "In our tests on 74 crystals, 83 quadrupole couplings of various elements lay typically 10% from the measured ones, and within 25% four times in five, though small ones can be far off."}, "notes": ["The gradients are for atoms at rest. Vzz is the tensor's principal value of largest size. A coupling is the size of eQVzz/h, for the isotope's tabulated quadrupole moment Q (Stone, IAEA, INDC(NDS)-0833, 2021). A site's number counts its element's sites in the structure's order."], "caution": "Some of these results are doubtful; see the notes after them.", "values": {"sites": {"Ba1": {"Vzz_1e21_V_per_m2": -6.81, "asymmetry": 0.65, "isotope": "137Ba", "quadrupole_coupling_size_MHz": 38.9, "highest_NQR_line_MHz": 20.8}, "Ba2": {"Vzz_1e21_V_per_m2": -3.43, "asymmetry": 0.58, "isotope": "137Ba", "quadrupole_coupling_size_MHz": 19.6, "highest_NQR_line_MHz": 10.3}, "Ga": {"Vzz_1e21_V_per_m2": 6.77, "asymmetry": 0.93, "Vzz_axis": "towards a neighbouring Se", "isotope": "69Ga", "quadrupole_coupling_size_MHz": 28.0, "highest_NQR_line_MHz": 15.9}, "Zr": {"Vzz_1e21_V_per_m2": -1.57, "asymmetry": 0.23, "isotope": "91Zr", "quadrupole_coupling_size_MHz": 6.67, "highest_NQR_line_MHz": 1.98}, "Se1": {"Vzz_1e21_V_per_m2": 24.5, "asymmetry": 0.27}, "Se2": {"Vzz_1e21_V_per_m2": 7.01, "asymmetry": 0.73}, "Se3": {"Vzz_1e21_V_per_m2": 8.7, "asymmetry": 0.88}, "Se4": {"Vzz_1e21_V_per_m2": 2.71, "asymmetry": 0.03}, "Se5": {"Vzz_1e21_V_per_m2": 24.9, "asymmetry": 0.11}}}, "structure": {"cell": {"a": 4.214, "b": 18.397, "c": 12.997}, "sites": [["Ba", "4a", 0, 0.1201, 0], ["Ba", "4a", 0, 0.1317, 0.3766], ["Ga", "4a", 0, 0.4441, 0.2534], ["Zr", "4a", 0, 0.2066, 0.6715], ["Se", "4a", 0, 0.0509, 0.6546], ["Se", "4a", 0, 0.2949, 0.0352], ["Se", "4a", 0, 0.3117, 0.3149], ["Se", "4a", 0, 0.3471, 0.6857], ["Se", "4a", 0, 0.5017, 0.4169]], "relaxed_in": "r²SCAN+rVV10", "starting_structure": "a calculated one from the Alexandria database"}, "ground_state": {"method": "r²SCAN+rVV10", "program": "dft", "energy_above_hull_meV_per_atom": 70, "magnetic_order": "none"}, "notes_on_the_results": {"notes": ["By Löwdin's projections, Ga's p orbital along the axis of Vzz holds 0.52 electrons, and the two across it 0.61 each on average. These counts move charge from anions to cations, so they compare only between sites with like neighbours, and to about 0.03 electron. In our tests an imbalance of under 0.2 electron followed the gradient poorly.", "At Ba1, Ba2, Zr, Se1, Se2, Se3, Se4 and Se5, a coarser mesh of k-points may change the gradient by up to a quarter, or by 0.04 × 10²¹ V/m² where it is small.", "Where the asymmetry is near 1, Vzz's sign and axis say little."]}, "run_times": {"this_property": ["r²SCAN+rVV10 single point with electric field gradients, 2 runs (18 atoms): 37 s (180 k-points) and 67 s (432 k-points) on 16 vCPUs (AMD EPYC).", "r²SCAN+rVV10 single point (18 atoms, 180 k-points): 74 s on 16 vCPUs (AMD EPYC).", "Together these used 47 vCPU-minutes."]}}